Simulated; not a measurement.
{"series": "Responses to fields and strains: Wurtzites with 4 In on cation sites, in a cell of 48 formula units, stress-free", "what_changes": "the host", "about": "These values are gathered from the members' own records, and the series may have further members that aren't given here. A pair of members is compared in the methods that have both. The methods disagree on it if two put it in opposite orders, each by more than any stated margin, and it's otherwise too close to tell if one is within that margin. Signs are counted likewise. A percentage is null where the mean size is within the margin. Agreement between methods doesn't show that they're right.", "quantities": [{"quantity": "the wurtzite phase's static permittivity along c", "methods_and_checks": [{"for": ["AlN", "Al0.75Sc0.25N", "Al0.67Sc0.33N", "Al0.83Sc0.17N"], "about": "DFT, for one domain at 0 K, from structures that the learned potential PET-MAD proposed. Each functional has its own relaxations. Against measurements, the static permittivity of stress-free cells in r²SCAN+rVV10 had errors of −35 to +15% (9 values) in AlN and its alloys."}, {"for": ["GaN", "Ga0.75Sc0.25N"], "about": "DFT, for one domain at 0 K, from structures that the learned potential PET-MAD proposed. Each functional has its own relaxations. Against measurements, the static permittivity of stress-free cells in r²SCAN+rVV10 had errors of +0 to +1% (2 values) in GaN."}], "members": [{"member": "AlN", "r²SCAN+rVV10": 9.46, "r²SCAN": 9.5, "PBEsol": 10.12, "LDA": 9.83, "HSE06": 9.42}, {"member": "GaN", "r²SCAN+rVV10": 10.87, "r²SCAN": 10.97, "PBEsol": 11.57, "LDA": 11.05, "HSE06": 10.55}, {"member": "Al0.75Sc0.25N", "r²SCAN+rVV10": 12.09, "r²SCAN": 12.12, "PBEsol": 12.87, "LDA": 12.6, "HSE06": 11.93}, {"member": "Al0.67Sc0.33N", "r²SCAN+rVV10": 13.0, "r²SCAN": 12.99, "PBEsol": 13.9, "LDA": 13.71, "HSE06": 12.76}, {"member": "Al0.83Sc0.17N", "r²SCAN+rVV10": 11.14, "r²SCAN": 11.18, "PBEsol": 11.86, "LDA": 11.58, "HSE06": 11.02}, {"member": "Ga0.75Sc0.25N", "r²SCAN+rVV10": 12.71, "r²SCAN": 12.78, "PBEsol": 13.44, "LDA": 13.03, "HSE06": 12.29}], "agreement": {"margin": 0.05, "all methods": {"on_each_member's_sign": {"agree": 6, "disagree": 0}, "on_each_pair's_order": {"agree": 15, "disagree": 0}}, "r²SCAN against r²SCAN+rVV10": {"on_each_member's_sign": {"agree": 6, "disagree": 0}, "on_each_pair's_order": {"agree": 15, "disagree": 0}, "mean_difference": 0.045, "mean_absolute_difference_as_percent_of_the_mean_size": 0.4, "mean_absolute_difference_in_changes_between_members_as_percent_of_their_mean_size": 2.8}, "PBEsol against r²SCAN+rVV10": {"on_each_member's_sign": {"agree": 6, "disagree": 0}, "on_each_pair's_order": {"agree": 15, "disagree": 0}, "mean_difference": 0.748, "mean_absolute_difference_as_percent_of_the_mean_size": 6.5, "mean_absolute_difference_in_changes_between_members_as_percent_of_their_mean_size": 6.0}, "LDA against r²SCAN+rVV10": {"on_each_member's_sign": {"agree": 6, "disagree": 0}, "on_each_pair's_order": {"agree": 15, "disagree": 0}, "mean_difference": 0.422, "mean_absolute_difference_as_percent_of_the_mean_size": 3.7, "mean_absolute_difference_in_changes_between_members_as_percent_of_their_mean_size": 13.6}, "HSE06 against r²SCAN+rVV10": {"on_each_member's_sign": {"agree": 6, "disagree": 0}, "on_each_pair's_order": {"agree": 15, "disagree": 0}, "mean_difference": -0.217, "mean_absolute_difference_as_percent_of_the_mean_size": 1.9, "mean_absolute_difference_in_changes_between_members_as_percent_of_their_mean_size": 10.7}}}, {"quantity": "the wurtzite phase's e33, in C/m²", "methods_and_checks": [{"for": ["AlN", "Al0.75Sc0.25N", "Al0.67Sc0.33N", "Al0.83Sc0.17N"], "about": "DFT, for one domain at 0 K, from structures that the learned potential PET-MAD proposed. Each functional has its own relaxations. Against measurements, the constants e of stress-free cells in r²SCAN+rVV10 had errors of −13 to +24% (14 values) in AlN and its alloys."}, {"for": ["GaN", "Ga0.75Sc0.25N"], "about": "DFT, for one domain at 0 K, from structures that the learned potential PET-MAD proposed. Each functional has its own relaxations. This quantity wasn't checked against measurements in GaN."}], "members": [{"member": "AlN", "r²SCAN+rVV10": 1.44, "r²SCAN": 1.39, "PBEsol": 1.49, "LDA": 1.55, "HSE06": 1.45}, {"member": "GaN", "r²SCAN+rVV10": 0.84, "r²SCAN": 0.78, "PBEsol": 0.79, "LDA": 0.86, "HSE06": 0.81}, {"member": "Al0.75Sc0.25N", "r²SCAN+rVV10": 2.07, "r²SCAN": 1.99, "PBEsol": 2.14, "LDA": 2.25, "HSE06": 2.07}, {"member": "Al0.67Sc0.33N", "r²SCAN+rVV10": 2.35, "r²SCAN": 2.25, "PBEsol": 2.45, "LDA": 2.61, "HSE06": 2.33}, {"member": "Al0.83Sc0.17N", "r²SCAN+rVV10": 1.84, "r²SCAN": 1.78, "PBEsol": 1.89, "LDA": 1.98, "HSE06": 1.84}, {"member": "Ga0.75Sc0.25N", "r²SCAN+rVV10": 1.54, "r²SCAN": 1.44, "PBEsol": 1.48, "LDA": 1.58, "HSE06": 1.46}], "agreement": {"margin": 0.015, "all methods": {"on_each_member's_sign": {"agree": 6, "disagree": 0}, "on_each_pair's_order": {"agree": 14, "disagree": 0, "too_close_to_tell": 1}}, "r²SCAN against r²SCAN+rVV10": {"on_each_member's_sign": {"agree": 6, "disagree": 0}, "on_each_pair's_order": {"agree": 15, "disagree": 0}, "mean_difference": -0.075, "mean_absolute_difference_as_percent_of_the_mean_size": 4.5, "mean_absolute_difference_in_changes_between_members_as_percent_of_their_mean_size": 4.0}, "PBEsol against r²SCAN+rVV10": {"on_each_member's_sign": {"agree": 6, "disagree": 0}, "on_each_pair's_order": {"agree": 14, "disagree": 0, "too_close_to_tell": 1}, "mean_difference": 0.0267, "mean_absolute_difference_as_percent_of_the_mean_size": 3.8, "mean_absolute_difference_in_changes_between_members_as_percent_of_their_mean_size": 11.9}, "LDA against r²SCAN+rVV10": {"on_each_member's_sign": {"agree": 6, "disagree": 0}, "on_each_pair's_order": {"agree": 15, "disagree": 0}, "mean_difference": 0.125, "mean_absolute_difference_as_percent_of_the_mean_size": 7.4, "mean_absolute_difference_in_changes_between_members_as_percent_of_their_mean_size": 16.9}, "HSE06 against r²SCAN+rVV10": {"on_each_member's_sign": {"agree": 6, "disagree": 0}, "on_each_pair's_order": {"agree": 14, "disagree": 0, "too_close_to_tell": 1}, "mean_difference": -0.02, "mean_absolute_difference_as_percent_of_the_mean_size": 1.4, "mean_absolute_difference_in_changes_between_members_as_percent_of_their_mean_size": 5.7}}}, {"quantity": "the wurtzite phase's d33 with its plane clamped, in pm/V", "methods_and_checks": [{"for": ["AlN", "Al0.75Sc0.25N", "Al0.67Sc0.33N", "Al0.83Sc0.17N"], "about": "DFT, for one domain at 0 K, from structures that the learned potential PET-MAD proposed. Each functional has its own relaxations. Against measurements, the constants d of stress-free cells in r²SCAN+rVV10 had errors of −22 to +28% (9 values) in AlN and its alloys."}, {"for": ["GaN", "Ga0.75Sc0.25N"], "about": "DFT, for one domain at 0 K, from structures that the learned potential PET-MAD proposed. Each functional has its own relaxations. This quantity wasn't checked against measurements in GaN."}], "members": [{"member": "AlN", "r²SCAN+rVV10": 3.87, "r²SCAN": 3.75, "PBEsol": 4.32, "LDA": 4.27, "HSE06": 3.92}, {"member": "GaN", "r²SCAN+rVV10": 2.21, "r²SCAN": 2.06, "PBEsol": 2.19, "LDA": 2.21, "HSE06": 2.14}, {"member": "Al0.75Sc0.25N", "r²SCAN+rVV10": 8.26, "r²SCAN": 7.92, "PBEsol": 9.3, "LDA": 9.45, "HSE06": 8.28}, {"member": "Al0.67Sc0.33N", "r²SCAN+rVV10": 11.15, "r²SCAN": 10.51, "PBEsol": 12.77, "LDA": 13.37, "HSE06": 11.01}, {"member": "Al0.83Sc0.17N", "r²SCAN+rVV10": 6.49, "r²SCAN": 6.25, "PBEsol": 7.24, "LDA": 7.29, "HSE06": 6.52}, {"member": "Ga0.75Sc0.25N", "r²SCAN+rVV10": 5.94, "r²SCAN": 5.59, "PBEsol": 6.04, "LDA": 6.12, "HSE06": 5.54}], "agreement": {"margin": 0.05, "all methods": {"on_each_member's_sign": {"agree": 6, "disagree": 0}, "on_each_pair's_order": {"agree": 15, "disagree": 0}}, "r²SCAN against r²SCAN+rVV10": {"on_each_member's_sign": {"agree": 6, "disagree": 0}, "on_each_pair's_order": {"agree": 15, "disagree": 0}, "mean_difference": -0.307, "mean_absolute_difference_as_percent_of_the_mean_size": 4.9, "mean_absolute_difference_in_changes_between_members_as_percent_of_their_mean_size": 5.6}, "PBEsol against r²SCAN+rVV10": {"on_each_member's_sign": {"agree": 6, "disagree": 0}, "on_each_pair's_order": {"agree": 15, "disagree": 0}, "mean_difference": 0.657, "mean_absolute_difference_as_percent_of_the_mean_size": 10.5, "mean_absolute_difference_in_changes_between_members_as_percent_of_their_mean_size": 19.4}, "LDA against r²SCAN+rVV10": {"on_each_member's_sign": {"agree": 6, "disagree": 0}, "on_each_pair's_order": {"agree": 15, "disagree": 0}, "mean_difference": 0.798, "mean_absolute_difference_as_percent_of_the_mean_size": 12.6, "mean_absolute_difference_in_changes_between_members_as_percent_of_their_mean_size": 24.9}, "HSE06 against r²SCAN+rVV10": {"on_each_member's_sign": {"agree": 6, "disagree": 0}, "on_each_pair's_order": {"agree": 15, "disagree": 0}, "mean_difference": -0.085, "mean_absolute_difference_as_percent_of_the_mean_size": 1.9, "mean_absolute_difference_in_changes_between_members_as_percent_of_their_mean_size": 4.9}}}, {"quantity": "the wurtzite phase's thickness coupling kt², in %", "methods_and_checks": [{"for": ["AlN", "Al0.75Sc0.25N", "Al0.67Sc0.33N", "Al0.83Sc0.17N"], "about": "DFT, for one domain at 0 K, from structures that the learned potential PET-MAD proposed. Each functional has its own relaxations. Against measurements, the coupling of stress-free cells in r²SCAN+rVV10 had errors of −4 to +94% (7 values) in AlN and its alloys."}, {"for": ["GaN", "Ga0.75Sc0.25N"], "about": "DFT, for one domain at 0 K, from structures that the learned potential PET-MAD proposed. Each functional has its own relaxations. This quantity wasn't checked against measurements in GaN."}], "members": [{"member": "AlN", "r²SCAN+rVV10": 6.2, "r²SCAN": 5.9, "PBEsol": 6.7, "LDA": 7.1, "HSE06": 6.4}, {"member": "GaN", "r²SCAN+rVV10": 1.9, "r²SCAN": 1.6, "PBEsol": 1.7, "LDA": 1.9, "HSE06": 1.8}, {"member": "Al0.75Sc0.25N", "r²SCAN+rVV10": 13.8, "r²SCAN": 12.8, "PBEsol": 14.9, "LDA": 16.0, "HSE06": 13.9}, {"member": "Al0.67Sc0.33N", "r²SCAN+rVV10": 18.6, "r²SCAN": 17.1, "PBEsol": 20.3, "LDA": 22.3, "HSE06": 18.5}, {"member": "Al0.83Sc0.17N", "r²SCAN+rVV10": 10.8, "r²SCAN": 10.1, "PBEsol": 11.6, "LDA": 12.4, "HSE06": 11.0}, {"member": "Ga0.75Sc0.25N", "r²SCAN+rVV10": 7.5, "r²SCAN": 6.7, "PBEsol": 7.0, "LDA": 7.7, "HSE06": 6.9}], "agreement": {"margin": 0.15, "all methods": {"on_each_member's_sign": {"agree": 6, "disagree": 0}, "on_each_pair's_order": {"agree": 15, "disagree": 0}}, "r²SCAN against r²SCAN+rVV10": {"on_each_member's_sign": {"agree": 6, "disagree": 0}, "on_each_pair's_order": {"agree": 15, "disagree": 0}, "mean_difference": -0.767, "mean_absolute_difference_as_percent_of_the_mean_size": 7.8, "mean_absolute_difference_in_changes_between_members_as_percent_of_their_mean_size": 7.5}, "PBEsol against r²SCAN+rVV10": {"on_each_member's_sign": {"agree": 6, "disagree": 0}, "on_each_pair's_order": {"agree": 15, "disagree": 0}, "mean_difference": 0.567, "mean_absolute_difference_as_percent_of_the_mean_size": 8.2, "mean_absolute_difference_in_changes_between_members_as_percent_of_their_mean_size": 13.9}, "LDA against r²SCAN+rVV10": {"on_each_member's_sign": {"agree": 6, "disagree": 0}, "on_each_pair's_order": {"agree": 15, "disagree": 0}, "mean_difference": 1.43, "mean_absolute_difference_as_percent_of_the_mean_size": 14.6, "mean_absolute_difference_in_changes_between_members_as_percent_of_their_mean_size": 23.0}, "HSE06 against r²SCAN+rVV10": {"on_each_member's_sign": {"agree": 6, "disagree": 0}, "on_each_pair's_order": {"agree": 15, "disagree": 0}, "mean_difference": -0.05, "mean_absolute_difference_as_percent_of_the_mean_size": 2.2, "mean_absolute_difference_in_changes_between_members_as_percent_of_their_mean_size": 4.7}}}, {"quantity": "the wurtzite phase's C33, in GPa", "methods_and_checks": [{"for": ["AlN", "Al0.75Sc0.25N", "Al0.67Sc0.33N", "Al0.83Sc0.17N"], "about": "DFT, for one domain at 0 K, from structures that the learned potential PET-MAD proposed. Each functional has its own relaxations. Against measurements, the stiffness of stress-free cells in r²SCAN+rVV10 had errors of −16 to +14% (19 values) in AlN and its alloys."}, {"for": ["GaN", "Ga0.75Sc0.25N"], "about": "DFT, for one domain at 0 K, from structures that the learned potential PET-MAD proposed. Each functional has its own relaxations. Against measurements, the stiffness of stress-free cells in r²SCAN+rVV10 had errors of −2 to +5% (5 values) in GaN."}], "members": [{"member": "AlN", "r²SCAN+rVV10": 372.0, "r²SCAN": 371.0, "PBEsol": 345.0, "LDA": 362.0, "HSE06": 370.0}, {"member": "GaN", "r²SCAN+rVV10": 382.0, "r²SCAN": 377.0, "PBEsol": 362.0, "LDA": 388.0, "HSE06": 381.0}, {"member": "Al0.75Sc0.25N", "r²SCAN+rVV10": 251.0, "r²SCAN": 252.0, "PBEsol": 230.0, "LDA": 238.0, "HSE06": 250.0}, {"member": "Al0.67Sc0.33N", "r²SCAN+rVV10": 211.0, "r²SCAN": 214.0, "PBEsol": 192.0, "LDA": 195.0, "HSE06": 212.0}, {"member": "Al0.83Sc0.17N", "r²SCAN+rVV10": 284.0, "r²SCAN": 284.0, "PBEsol": 262.0, "LDA": 272.0, "HSE06": 283.0}, {"member": "Ga0.75Sc0.25N", "r²SCAN+rVV10": 258.0, "r²SCAN": 259.0, "PBEsol": 246.0, "LDA": 259.0, "HSE06": 263.0}], "agreement": {"margin": 1.5, "all methods": {"on_each_member's_sign": {"agree": 6, "disagree": 0}, "on_each_pair's_order": {"agree": 15, "disagree": 0}}, "r²SCAN against r²SCAN+rVV10": {"on_each_member's_sign": {"agree": 6, "disagree": 0}, "on_each_pair's_order": {"agree": 15, "disagree": 0}, "mean_difference": -0.167, "mean_absolute_difference_as_percent_of_the_mean_size": 0.6, "mean_absolute_difference_in_changes_between_members_as_percent_of_their_mean_size": 3.8}, "PBEsol against r²SCAN+rVV10": {"on_each_member's_sign": {"agree": 6, "disagree": 0}, "on_each_pair's_order": {"agree": 15, "disagree": 0}, "mean_difference": -20.2, "mean_absolute_difference_as_percent_of_the_mean_size": 6.9, "mean_absolute_difference_in_changes_between_members_as_percent_of_their_mean_size": 6.8}, "LDA against r²SCAN+rVV10": {"on_each_member's_sign": {"agree": 6, "disagree": 0}, "on_each_pair's_order": {"agree": 15, "disagree": 0}, "mean_difference": -7.33, "mean_absolute_difference_as_percent_of_the_mean_size": 3.3, "mean_absolute_difference_in_changes_between_members_as_percent_of_their_mean_size": 12.4}, "HSE06 against r²SCAN+rVV10": {"on_each_member's_sign": {"agree": 6, "disagree": 0}, "on_each_pair's_order": {"agree": 15, "disagree": 0}, "mean_difference": 0.167, "mean_absolute_difference_as_percent_of_the_mean_size": 0.6, "mean_absolute_difference_in_changes_between_members_as_percent_of_their_mean_size": 3.3}}}]}